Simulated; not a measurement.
{"formula": "Mn3CuN", "space_group": "Pm-3m", "property": "dilute substitutional solute", "of": {"solute": "Ba"}, "method": {"name": "r²SCAN supercell, relaxed in a fixed cell and corrected for its strain", "program": "dft", "known_error": "In pure non-magnetic metals, plain r²SCAN missed 22 measured heats of solution by 0.13 eV on average and up to 0.5, 32 changes of volume by 0.6 Å³ and up to 3.8, with transition metals' the worst, and 18 bindings with a vacancy by 0.07 eV and up to 0.2, and all three heats at saturation were 0.3 to 0.7 eV too high; no compound was checked; no magnet was checked in this functional."}, "notes": ["One atom of Ba took the place of one of Mn or Cu or N in a ferromagnetic supercell of 60 atoms that repeats every 9.6 Å, and the atoms were relaxed in the fixed cell. Each of three unlike sites was calculated.", "The remaining notes are on the crystal's structure and ground state.", "r²SCAN can give a metal moments that are too large, or that the real one lacks, and can choose the wrong order.", "r²SCAN's large moments on Mn made several metals' volumes over 5% too large in our tests."], "caution": "The crystal's structure or ground state is in some doubt; see the notes after the results.", "values": {"replaces": "Mn", "heat_of_solution_from_its_element_eV": 4.2, "chemical_potential_of_the_replaced_atom_for_that_heat_from_its_element_eV": -0.18, "heat_of_solution_at_saturation_eV": 4.9, "change_of_volume_Å3_per_solute_atom": 28.1}, "structure": {"cell": {"a": 3.936}, "sites": [["Mn", "3c", 0, 0.5, 0.5], ["Cu", "1a", 0, 0, 0], ["N", "1b", 0.5, 0.5, 0.5]], "relaxed_in": "r²SCAN", "starting_structure": "a calculated one from the Materials Project"}, "ground_state": {"method": "r²SCAN", "program": "dft", "energy_above_hull_meV_per_atom": 24, "magnetic_order": "ferromagnetic", "kind_of_order_is_decided_in_this_method": false}, "notes_on_the_results": {"notes": ["Its heat of solution on Mn is 4.20 eV, counted from bcc Ba (space group Im-3m). By these energies the host lies above a mixture of other phases, and so can't grow in equilibrium. The conditions that those would set stand in for its growth, with a chemical potential, counted from the element at 0 K, of −0.18 eV for Mn. The heat would be 4.31 eV on Cu and 7.64 eV on N. At saturation the heat on Mn is 4.90 eV, with chemical potentials, counted from the elements at 0 K, of −0.70 eV for Ba and −0.18 eV for Mn, in equilibrium with solid Mn₂Cu from our own calculations, solid MnCu₄ (structure by analogy), solid Mn₃N₂ from the Materials Project and solid BaMnN₂ from the Materials Project. That heat depends on how stable solid Mn₂Cu and solid MnCu₄ really are, for which only a predicted structure was used. The higher the heat at saturation, the less dissolves. The host lies 24 meV per atom above its competing phases of other formulas, and is taken as level with them for the chemical potentials, which is a convention: setting them by the host and some of those phases could move a heat by many times that much.", "With the Ba on Mn, relaxing moves the nearest atoms: 2 N by 0.23 Å outwards on average. The Ba ends 1.03 Å off the site, and as nearest neighbours has 2 N at 2.44 Å, 2 Cu at 2.68 Å and 2 Mn at 2.81 Å. By the cell's stress and the host's bulk modulus, each atom of Ba would swell the crystal by 28.1 Å³, or 230% of a mean atom's volume. For the fixed cell's strain, 0.29 eV has been taken off its energy there. For a large misfit, larger cells changed the heats by up to 0.2 eV in our three tests, and may change them by more. One Cu lies 6.2 Å away, about as far as the supercell reaches, yet its bond to one Mn, which is 5.6 Å from the defect, goes from 2.78 to 2.63 Å. So the distortion may be that of the defect and its copies together, and a lone one's may differ. The Ba has next to no moment. It changes the crystal's net moment by −3.28 μB.", "On Cu the Ba would change the volume by +23.7 Å³, and has 12 Mn at 2.99 Å and 8 N at 3.42 Å.", "With the Ba on N, a check fails. One Cu lies 6.5 Å away, about as far as the supercell reaches, yet its bond to one Mn, which is 4.4 Å from the defect, goes from 2.78 to 2.50 Å. So the distortion may be that of the defect and its copies together, and a lone one's may differ. That bears only on a much dearer site's figure.", "No site between the atoms was calculated. Each cell was relaxed again after the Ba had been pushed 0.3 Å off its place, so that no symmetry could hold it. That lowered the cell's energy by 0.29 eV for the lone Ba on Mn and 5.47 eV for the lone Ba on N, and the results above are for those forms. A lower form may still have been missed. Zero-point motion and the entropy of vibrations are left out.", "The remaining notes are on the crystal's structure and ground state.", "Learned potentials relaxed some other structures of this formula and put them higher, and DFT didn't calculate them, so one may still be lower.", "The magnetic order is undecided, since the lowest states are too close to rank with confidence."]}, "run_times": {"this_property": ["Choice of a supercell: 3 s on 16 vCPUs (AMD EPYC).", "r²SCAN single point, 3 runs (5 atoms, 2,592 k-points, spin-polarised): 62 to 68 s each on 4 vCPUs (AMD EPYC), summing to 3.3 min.", "r²SCAN single point, 5 runs (60 atoms, 6×6×6 k-mesh, spin-polarised): 4.5 to 13 min each on 16 vCPUs (AMD EPYC), summing to 43 min.", "r²SCAN relaxation in a fixed cell, 11 runs (60 atoms, 3×3×3 k-mesh, spin-polarised): from 74 s (4 steps) to 15 min (24 steps) on 16 vCPUs (AMD EPYC), summing to 45 min.", "Together these used 24 vCPU-hours.", "Its runs, timed or not, include those on the perfect crystal, but not any shared ones behind its elements' energies and its competing phases."]}}